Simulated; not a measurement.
{"series": "the reactions of one O vacancy (at O183, a vacancy of O) in a stack of HfO₂/SiO₂ on Si(001), by the reagent", "what_changes": "the reagent", "about": "These values are gathered from the members' own records, and the series may have further members that aren't given here. A pair of members is compared in the methods that have both. The methods disagree on it if two put it in opposite orders, each by more than any stated margin, and it's otherwise too close to tell if one is within that margin. Signs are counted likewise. A percentage is null where the mean size is within the margin. Agreement between methods doesn't show that they're right.", "quantities": [{"quantity": "the barrier from the start, in eV", "methods_and_checks": [{"for": ["H that leaves"], "about": "Plane-wave PAW DFT, with waves that fade out about a cutoff of 510 eV and end at 561, the one k-point (¼, ¼, ¼) and 0.01 eV of Gaussian smearing. A learned potential proposed each route, and r²SCAN and HSE06 each relaxed its ends and its elastic band, unless a member's note says otherwise. The other hybrids are single points on HSE06's path, and the other functionals on r²SCAN's. Each member has its own lowest route, so the partner atoms can differ, as well as what the series changes. A route has a start and an end. Each is this route's own local minimum, with the reactants or the products side by side, and their lowest form can lie well under it. Against 10 measured activation energies of H₂'s reaction with dangling bonds and of the H's loss, with zero-point terms, HSE06 was 0.35 eV off on average (16% of their size). That missed our marks, but beat predicting no change between like cases. The others' mean misses were: HISS 0.36 eV (17%), r²SCAN 0.39 eV (18%). At the Si and Ge of a channel, its barriers counted from H₂ in the gas were on average 0.33 eV too low (21%), and its energies to free an H atom 0.48 eV too high (18%). Some of the measured barriers count from H₂ dissolved in the oxide, which could move that first error by 0.1 eV (6%) either way. Those are all in Si, SiGe, SiC or SiO₂, and no other material's, passivant's or step's energy was checked."}, {"for": ["H₂"], "about": "Plane-wave PAW DFT, with waves that fade out about a cutoff of 510 eV and end at 561, the one k-point (¼, ¼, ¼) and 0.01 eV of Gaussian smearing. A learned potential proposed each route, and r²SCAN and HSE06 each relaxed its ends and its elastic band, unless a member's note says otherwise. The other hybrids are single points on HSE06's path, and the other functionals on r²SCAN's. Each member has its own lowest route, so the partner atoms can differ, as well as what the series changes. A route has a start and an end. Each is this route's own local minimum, with the reactants or the products side by side, and their lowest form can lie well under it. A site alone was relaxed once from the clean stack's structure, with no search for lower forms. Against 10 measured activation energies of H₂'s reaction with dangling bonds and of the H's loss, with zero-point terms, HSE06 was 0.35 eV off on average (16% of their size). That missed our marks, but beat predicting no change between like cases. The others' mean misses were: HISS 0.36 eV (17%), r²SCAN 0.39 eV (18%). At the Si and Ge of a channel, its barriers counted from H₂ in the gas were on average 0.33 eV too low (21%), and its energies to free an H atom 0.48 eV too high (18%). Some of the measured barriers count from H₂ dissolved in the oxide, which could move that first error by 0.1 eV (6%) either way. Those are all in Si, SiGe, SiC or SiO₂, and no other material's, passivant's or step's energy was checked."}], "members": [{"member": "H that leaves", "note": "The step is H in the O vacancy → the vacancy + H on a nearby anion, in a cell of charge +1. In r²SCAN another route's end, with the products placed otherwise, lies 0.62 eV under this one's, so the barrier from there is that much higher.", "HSE06": 3.05, "HISS": 3.27, "r²SCAN": 3.13}, {"member": "H₂", "note": "The step is the O vacancy + H₂ → 2 H on its cations. In HSE06 and r²SCAN the start reacted as it relaxed, so it was relaxed again with Hf285–H291, Hf260–H290 and Hf245–H290 held apart, at about a learned potential's distance. It is no minimum, and energies that count from it depend on that distance. In HSE06 and r²SCAN the start's H₂ is stretched, so it is bound to the site and not free. In HSE06 and r²SCAN the program warned that the band's barrier is doubtful. In HSE06 and r²SCAN no point of the path is higher than its start, which stands for the top.", "HSE06": 0.0, "HISS": 0.0, "r²SCAN": 0.0, "r²SCAN+rVV10": 0.0, "RPBE": 0.0}], "agreement": {"margin": 0.05, "all methods": {"on_each_member's_sign": {"agree": 1, "disagree": 0, "too_close_to_tell": 1}, "on_each_pair's_order": {"agree": 1, "disagree": 0}}, "HISS against HSE06": {"on_each_member's_sign": {"agree": 1, "disagree": 0, "too_close_to_tell": 1}, "on_each_pair's_order": {"agree": 1, "disagree": 0}, "mean_difference": 0.11, "mean_absolute_difference_as_percent_of_the_mean_size": 7.2, "mean_absolute_difference_in_changes_between_members_as_percent_of_their_mean_size": 7.2}, "r²SCAN against HSE06": {"on_each_member's_sign": {"agree": 1, "disagree": 0, "too_close_to_tell": 1}, "on_each_pair's_order": {"agree": 1, "disagree": 0}, "mean_difference": 0.04, "mean_absolute_difference_as_percent_of_the_mean_size": 2.6, "mean_absolute_difference_in_changes_between_members_as_percent_of_their_mean_size": 2.6}}}, {"quantity": "the reverse barrier, in eV", "methods_and_checks": [{"for": ["H that leaves"], "about": "Plane-wave PAW DFT, with waves that fade out about a cutoff of 510 eV and end at 561, the one k-point (¼, ¼, ¼) and 0.01 eV of Gaussian smearing. A learned potential proposed each route, and r²SCAN and HSE06 each relaxed its ends and its elastic band, unless a member's note says otherwise. The other hybrids are single points on HSE06's path, and the other functionals on r²SCAN's. Each member has its own lowest route, so the partner atoms can differ, as well as what the series changes. A route has a start and an end. Each is this route's own local minimum, with the reactants or the products side by side, and their lowest form can lie well under it. Against 10 measured activation energies of H₂'s reaction with dangling bonds and of the H's loss, with zero-point terms, HSE06 was 0.35 eV off on average (16% of their size). That missed our marks, but beat predicting no change between like cases. The others' mean misses were: HISS 0.36 eV (17%), r²SCAN 0.39 eV (18%). At the Si and Ge of a channel, its barriers counted from H₂ in the gas were on average 0.33 eV too low (21%), and its energies to free an H atom 0.48 eV too high (18%). Some of the measured barriers count from H₂ dissolved in the oxide, which could move that first error by 0.1 eV (6%) either way. Those are all in Si, SiGe, SiC or SiO₂, and no other material's, passivant's or step's energy was checked."}, {"for": ["H₂"], "about": "Plane-wave PAW DFT, with waves that fade out about a cutoff of 510 eV and end at 561, the one k-point (¼, ¼, ¼) and 0.01 eV of Gaussian smearing. A learned potential proposed each route, and r²SCAN and HSE06 each relaxed its ends and its elastic band, unless a member's note says otherwise. The other hybrids are single points on HSE06's path, and the other functionals on r²SCAN's. Each member has its own lowest route, so the partner atoms can differ, as well as what the series changes. A route has a start and an end. Each is this route's own local minimum, with the reactants or the products side by side, and their lowest form can lie well under it. A site alone was relaxed once from the clean stack's structure, with no search for lower forms. Against 10 measured activation energies of H₂'s reaction with dangling bonds and of the H's loss, with zero-point terms, HSE06 was 0.35 eV off on average (16% of their size). That missed our marks, but beat predicting no change between like cases. The others' mean misses were: HISS 0.36 eV (17%), r²SCAN 0.39 eV (18%). At the Si and Ge of a channel, its barriers counted from H₂ in the gas were on average 0.33 eV too low (21%), and its energies to free an H atom 0.48 eV too high (18%). Some of the measured barriers count from H₂ dissolved in the oxide, which could move that first error by 0.1 eV (6%) either way. Those are all in Si, SiGe, SiC or SiO₂, and no other material's, passivant's or step's energy was checked."}], "members": [{"member": "H that leaves", "note": "The step is H in the O vacancy → the vacancy + H on a nearby anion, in a cell of charge +1. In r²SCAN another route's end, with the products placed otherwise, lies 0.62 eV under this one's, so the barrier from there is that much higher.", "HSE06": 0.46, "HISS": 0.55, "r²SCAN": 0.42}, {"member": "H₂", "note": "The step is the O vacancy + H₂ → 2 H on its cations. In HSE06 and r²SCAN the start reacted as it relaxed, so it was relaxed again with Hf285–H291, Hf260–H290 and Hf245–H290 held apart, at about a learned potential's distance. It is no minimum, and energies that count from it depend on that distance. In HSE06 and r²SCAN the start's H₂ is stretched, so it is bound to the site and not free. In HSE06 and r²SCAN the program warned that the band's barrier is doubtful. In HSE06 and r²SCAN no point of the path is higher than its start, which stands for the top.", "HSE06": 2.48, "HISS": 2.62, "r²SCAN": 2.48, "r²SCAN+rVV10": 2.49, "RPBE": 2.31}], "agreement": {"margin": 0.05, "all methods": {"on_each_member's_sign": {"agree": 2, "disagree": 0}, "on_each_pair's_order": {"agree": 1, "disagree": 0}}, "HISS against HSE06": {"on_each_member's_sign": {"agree": 2, "disagree": 0}, "on_each_pair's_order": {"agree": 1, "disagree": 0}, "mean_difference": 0.115, "mean_absolute_difference_as_percent_of_the_mean_size": 7.8, "mean_absolute_difference_in_changes_between_members_as_percent_of_their_mean_size": 2.5}, "r²SCAN against HSE06": {"on_each_member's_sign": {"agree": 2, "disagree": 0}, "on_each_pair's_order": {"agree": 1, "disagree": 0}, "mean_difference": -0.02, "mean_absolute_difference_as_percent_of_the_mean_size": 1.4, "mean_absolute_difference_in_changes_between_members_as_percent_of_their_mean_size": 2.0}}}, {"quantity": "the reaction energy, in eV", "methods_and_checks": [{"for": ["H that leaves"], "about": "Plane-wave PAW DFT, with waves that fade out about a cutoff of 510 eV and end at 561, the one k-point (¼, ¼, ¼) and 0.01 eV of Gaussian smearing. A learned potential proposed each route, and r²SCAN and HSE06 each relaxed its ends and its elastic band, unless a member's note says otherwise. The other hybrids are single points on HSE06's path, and the other functionals on r²SCAN's. Each member has its own lowest route, so the partner atoms can differ, as well as what the series changes. A route has a start and an end. Each is this route's own local minimum, with the reactants or the products side by side, and their lowest form can lie well under it. Against 10 measured activation energies of H₂'s reaction with dangling bonds and of the H's loss, with zero-point terms, HSE06 was 0.35 eV off on average (16% of their size). That missed our marks, but beat predicting no change between like cases. The others' mean misses were: HISS 0.36 eV (17%), r²SCAN 0.39 eV (18%). At the Si and Ge of a channel, its barriers counted from H₂ in the gas were on average 0.33 eV too low (21%), and its energies to free an H atom 0.48 eV too high (18%). Some of the measured barriers count from H₂ dissolved in the oxide, which could move that first error by 0.1 eV (6%) either way. Those are all in Si, SiGe, SiC or SiO₂, and no other material's, passivant's or step's energy was checked."}, {"for": ["H₂"], "about": "Plane-wave PAW DFT, with waves that fade out about a cutoff of 510 eV and end at 561, the one k-point (¼, ¼, ¼) and 0.01 eV of Gaussian smearing. A learned potential proposed each route, and r²SCAN and HSE06 each relaxed its ends and its elastic band, unless a member's note says otherwise. The other hybrids are single points on HSE06's path, and the other functionals on r²SCAN's. Each member has its own lowest route, so the partner atoms can differ, as well as what the series changes. A route has a start and an end. Each is this route's own local minimum, with the reactants or the products side by side, and their lowest form can lie well under it. A site alone was relaxed once from the clean stack's structure, with no search for lower forms. Against 10 measured activation energies of H₂'s reaction with dangling bonds and of the H's loss, with zero-point terms, HSE06 was 0.35 eV off on average (16% of their size). That missed our marks, but beat predicting no change between like cases. The others' mean misses were: HISS 0.36 eV (17%), r²SCAN 0.39 eV (18%). At the Si and Ge of a channel, its barriers counted from H₂ in the gas were on average 0.33 eV too low (21%), and its energies to free an H atom 0.48 eV too high (18%). Some of the measured barriers count from H₂ dissolved in the oxide, which could move that first error by 0.1 eV (6%) either way. Those are all in Si, SiGe, SiC or SiO₂, and no other material's, passivant's or step's energy was checked."}], "members": [{"member": "H that leaves", "note": "The step is H in the O vacancy → the vacancy + H on a nearby anion, in a cell of charge +1. In r²SCAN another route's end, with the products placed otherwise, lies 0.62 eV under this one's, so the barrier from there is that much higher.", "HSE06": 2.59, "HISS": 2.72, "r²SCAN": 2.71}, {"member": "H₂", "note": "The step is the O vacancy + H₂ → 2 H on its cations. In HSE06 and r²SCAN the start reacted as it relaxed, so it was relaxed again with Hf285–H291, Hf260–H290 and Hf245–H290 held apart, at about a learned potential's distance. It is no minimum, and energies that count from it depend on that distance. In HSE06 and r²SCAN the start's H₂ is stretched, so it is bound to the site and not free. In HSE06 and r²SCAN the program warned that the band's barrier is doubtful. In HSE06 and r²SCAN no point of the path is higher than its start, which stands for the top.", "HSE06": -2.48, "HISS": -2.62, "r²SCAN": -2.48, "r²SCAN+rVV10": -2.49, "RPBE": -2.31}], "agreement": {"margin": 0.05, "all methods": {"on_each_member's_sign": {"agree": 2, "disagree": 0}, "on_each_pair's_order": {"agree": 1, "disagree": 0}}, "HISS against HSE06": {"on_each_member's_sign": {"agree": 2, "disagree": 0}, "on_each_pair's_order": {"agree": 1, "disagree": 0}, "mean_difference": -0.005, "mean_absolute_difference_as_percent_of_the_mean_size": 5.3, "mean_absolute_difference_in_changes_between_members_as_percent_of_their_mean_size": 5.3}, "r²SCAN against HSE06": {"on_each_member's_sign": {"agree": 2, "disagree": 0}, "on_each_pair's_order": {"agree": 1, "disagree": 0}, "mean_difference": 0.06, "mean_absolute_difference_as_percent_of_the_mean_size": 2.4, "mean_absolute_difference_in_changes_between_members_as_percent_of_their_mean_size": 2.4}}}]}